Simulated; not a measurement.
{"about": "The threshold displacement energy is the least kinetic energy that one atom of a crystal has to be given for a defect to be left behind. It decides which ions and electrons damage the crystal in plasma etching, ion implantation and electron microscopy, and it depends strongly on the direction of the kick.", "case": "Se, bonded to 3 W, in WSe2 (2H structure), kicked in one direction (about 3° off [1 0 −1 0], 65° from pointing at a bonded neighbour)", "series": ["Displacing Se, bonded to 3 W, in WSe2 (2H structure), as the kick's direction (indexed in hexagonal axes) changes", "Displacing an atom X, bonded to 3 A, in crystals AX2 of the 2H structure, with the kick's direction fixed (about 3° off [1 0 −1 0], 65° from pointing at a bonded neighbour), as the crystal changes"], "method": "Born–Oppenheimer molecular dynamics in r²SCAN, in VASP (plane waves to 300 eV, the PAW files W_sv, Se, the Γ point alone, no spin, and Gaussian smearing of 0.1 eV), in a cell of 150 atoms at the lattice constants of r²SCAN+rVV10. One atom of the relaxed crystal is given the kick, and our own velocity Verlet integrator moves the atoms on VASP's forces. Friction on the half of the atoms that lie farthest from the kick stands in for the rest of the crystal. A trajectory ends once every atom is back on a site of its own element, though not necessarily its first one, or once the damage has stopped changing. What is left is then relaxed, and counts as damage if an atom is still out of place and the cell lies over 0.5 eV above the perfect one. The kick is raised in strides of 20%, or more while no atom gets far, and the first stride that leaves damage is halved. Where an atom first went over 1.8 bonds and came back, at under two thirds of the threshold, the kicks 9.5% on either side are tried too. This is the bulk crystal, in which the next layer stops an atom that would leave a monolayer.", "limits": "The nuclei are classical and start at rest, with no thermal or zero-point motion, which would blur the threshold. The electrons stay in their lowest state without spin, so excited states and doping play no part. The cell as a whole is neutral, though a vacancy and an interstitial in it can take opposite charges. Damage counts as lasting if it's still there at the end, however small the barrier to its healing, so much of it may not survive at room temperature. A stronger kick doesn't always leave more damage, and a narrow window of damage can be missed between the kicks that were tried, or below them.", "tests_of_the_method": "The cell's size, the friction and the rules for ending a trajectory were tested without DFT, on 180 thresholds in eight classical models of Si, diamond, SiC, GaN, CdTe, quartz and MgO, against longer runs in cells of about 4,000 atoms with no friction, and with the damage relaxed in both. Of the thresholds for any damage, 60% were the same and 86% within 20%, but 8% differed by over a factor of 1.5, and those for a vacancy and an interstitial did about as well. In the same models a search in steps of 9.5% found a lower window of damage in a tenth of the cases, a median 30% lower. The PAW files' errors at short range are from two free atoms' energy in r²SCAN, in VASP at 400 eV, less that with all electrons, in PySCF. Of 24 relaxed vacancy–interstitial pairs that were drawn at random (in Al2O3, AlN, GaAs, Ge, MgO, Si3N4, SiC, SiGe, SiO2), and run for 0.5 ps at about 250 K, 24 lasted. ", "lab_check": "In crystals of this sort these thresholds haven't been checked against measurements. In oxides, the same method's least thresholds for O came out 60% and 72% under two measured ones.", "crystal_in_r²SCAN": {"name": "WSe2 (2H structure)", "axes_in_which_directions_are_indexed_Å": {"a": [3.305, 0.0, 0.0], "b": [-1.653, 2.863, 0.0], "c": [0.0, 0.0, 13.18]}, "volume_per_atom_Å³": 20.78, "masses_Da": {"W": 183.84, "Se": 78.97}, "shortest_distance_between_the_supercell's_images_Å": 15.8, "the_struck_atom's_bonds_Å": {"W": [2.53, 2.53, 2.53]}, "note": "The cell, and so its axes and volume, are r²SCAN+rVV10's.", "the_struck_atom's_Bader_charge": -0.55, "mean_Bader_charges": {"W": 1.09, "Se": -0.55}}, "direction": {"name": "about 3° off [1 0 −1 0], 65° from pointing at a bonded neighbour", "unit_vector": [0.849, 0.526, 0.043], "atoms_near_its_line": [{"element": "W", "ahead_Å": 0.97, "aside_Å": 2.34}, {"element": "W", "ahead_Å": 1.08, "aside_Å": 2.29}, {"element": "Se", "ahead_Å": 2.81, "aside_Å": 1.75}, {"element": "Se", "ahead_Å": 2.91, "aside_Å": 1.57}, {"element": "W", "ahead_Å": 3.88, "aside_Å": 1.5}]}, "threshold_displacement_energy_in_r²SCAN": {"for_any_lasting_damage": {"eV": 49.1, "between_eV": [46.9, 51.4]}, "for_a_vacancy_and_an_interstitial": {"eV": 49.1, "between_eV": [46.9, 51.4]}, "about": "Each is the middle of the two kicks that it lies between. The second needs an empty site: one that is left over when as many sites as possible are each given an atom of their own, within 0.8 of their shortest bond, or 0.65 for an atom of another element that has a nearer site. The second is usually sought up to three times the first, or 153 eV. The first also counts switched bonds and swapped atoms, if they cost over 0.5 eV. Either counts damage among any of the crystal's elements, and not only the struck one."}, "kicks_tried_in_r²SCAN": [{"kick_eV": 6.91, "outcome": "no damage: the crystal healed", "farthest_move_of_the_struck_atom_Å": 1.36, "most_kinetic_energy_of_another_atom_eV": 1.2, "fs": 177, "steps": 37, "drift_in_energy_as_percent_of_the_kick": 0.5}, {"kick_eV": 9.95, "outcome": "no damage: the crystal healed", "farthest_move_of_the_struck_atom_Å": 1.74, "most_kinetic_energy_of_another_atom_eV": 1.2, "fs": 209, "steps": 45, "drift_in_energy_as_percent_of_the_kick": 0.5}, {"kick_eV": 11.9, "outcome": "no damage: the crystal healed", "farthest_move_of_the_struck_atom_Å": 2.05, "most_kinetic_energy_of_another_atom_eV": 1.3, "fs": 284, "steps": 59, "drift_in_energy_as_percent_of_the_kick": 0.3}, {"kick_eV": 14.3, "outcome": "no damage: the crystal healed", "farthest_move_of_the_struck_atom_Å": 2.44, "most_kinetic_energy_of_another_atom_eV": 2.5, "fs": 394, "steps": 76, "drift_in_energy_as_percent_of_the_kick": 0.7}, {"kick_eV": 17.2, "outcome": "no damage: the crystal healed", "farthest_move_of_the_struck_atom_Å": 2.82, "most_kinetic_energy_of_another_atom_eV": 2.6, "fs": 329, "steps": 73, "drift_in_energy_as_percent_of_the_kick": 0.2}, {"kick_eV": 20.6, "outcome": "no damage: the crystal healed", "farthest_move_of_the_struck_atom_Å": 3.21, "most_kinetic_energy_of_another_atom_eV": 3.5, "fs": 392, "steps": 89, "drift_in_energy_as_percent_of_the_kick": -0.9}, {"kick_eV": 24.8, "outcome": "no damage: the crystal healed", "farthest_move_of_the_struck_atom_Å": 3.9, "most_kinetic_energy_of_another_atom_eV": 4.4, "fs": 444, "steps": 99, "drift_in_energy_as_percent_of_the_kick": -1.2}, {"kick_eV": 29.7, "outcome": "no damage: the crystal healed, after 2 Se atoms had changed places", "farthest_move_of_the_struck_atom_Å": 4.78, "most_kinetic_energy_of_another_atom_eV": 5.4, "fs": 1044, "steps": 182, "drift_in_energy_as_percent_of_the_kick": -1.8}, {"kick_eV": 35.7, "outcome": "no damage: the crystal healed", "farthest_move_of_the_struck_atom_Å": 5.33, "most_kinetic_energy_of_another_atom_eV": 6.5, "fs": 533, "steps": 121, "drift_in_energy_as_percent_of_the_kick": -0.8}, {"kick_eV": 42.8, "outcome": "no damage: the crystal healed", "farthest_move_of_the_struck_atom_Å": 5.86, "most_kinetic_energy_of_another_atom_eV": 7.3, "fs": 527, "steps": 132, "drift_in_energy_as_percent_of_the_kick": -0.5}, {"kick_eV": 46.9, "outcome": "no damage: the crystal healed, after 3 Se atoms had changed places", "farthest_move_of_the_struck_atom_Å": 7.03, "most_kinetic_energy_of_another_atom_eV": 7.8, "fs": 797, "steps": 181, "drift_in_energy_as_percent_of_the_kick": -0.8}, {"kick_eV": 51.4, "outcome": "damage (empty sites: 1 Se; atoms between sites or sharing one: 2 Se)", "farthest_move_of_the_struck_atom_Å": 7.0, "most_kinetic_energy_of_another_atom_eV": 8.1, "stored_energy_eV": 7.64, "fs": 1522, "steps": 284, "drift_in_energy_as_percent_of_the_kick": -1.7}], "course_of_the_weakest_damaging_kick_in_r²SCAN": {"kick_eV": 51.4, "columns": ["fs", "the struck atom's distance from its site, Å", "its kinetic energy, eV", "the cell's potential energy, eV"], "rows": [[6.06, 0.67, 49.22, 2.17], [8.12, 0.9, 47.77, 3.62], [12.34, 1.35, 44.0, 7.32], [19.1, 2.01, 35.4, 14.95], [27.01, 2.68, 23.42, 20.03], [41.42, 3.63, 18.92, 15.79], [62.08, 4.64, 10.77, 22.94], [94.17, 5.69, 3.45, 35.46], [140.08, 6.47, 0.64, 40.49], [208.18, 6.96, 0.2, 32.61], [308.52, 6.6, 0.23, 35.29], [464.94, 6.65, 0.16, 28.06], [695.35, 6.42, 0.2, 27.91], [1040.34, 6.7, 0.08, 19.86]], "highest_potential_energy": {"eV": 40.5, "as_percent_of_the_kick": 79, "fs": 132.6, "the_struck_atom's_distance_from_its_site_Å": 6.4}, "most_kinetic_energy_of_another_atom": {"element": "Se", "eV": 8.09, "fs": 36.5}, "closest_approaches_Å": {"Se–Se": 1.79, "Se–W": 1.95, "W–W": 2.32}, "error_of_the_PAW_files_for_two_free_atoms_that_close_as_percent_of_the_kick": {"Se–Se": 0.1, "Se–W": 0.0, "W–W": 0.1}}, "what_it_leaves_in_r²SCAN": {"kick_eV": 51.4, "the_struck_atom_ends": "sharing a site of Se with an atom of Se, 6.6 Å from its start", "empty_sites": [{"element": "Se", "from_the_struck_atom's_site_Å": 3.31}], "atoms_out_of_place": 2, "those_atoms": [{"atom": "the struck Se (number 2)", "moved_Å": 6.57, "nearest_site": "Se", "from_that_site_Å": 1.11, "from_the_nearest_empty_site_or_its_periodic_image_Å": 4.07, "shares_that_site_with_number": 27, "neighbours_Å": [["Se", 2.22], ["W", 2.55], ["W", 2.55], ["Se", 2.74], ["Se", 2.74]]}, {"atom": "another Se (number 27)", "moved_Å": 1.36, "nearest_site": "Se", "from_that_site_Å": 1.36, "from_the_nearest_empty_site_or_its_periodic_image_Å": 5.44, "shares_that_site_with_number": 2, "neighbours_Å": [["Se", 2.22], ["W", 2.61], ["Se", 2.77], ["Se", 2.78], ["Se", 2.81]]}], "atoms_that_took_a_like_atom's_site": 1, "stored_energy_eV": 7.64, "stored_as_percent_of_the_kick": 15}, "energies_by_method": {"about": "Single points in VASP, without spin, on the r²SCAN structures from the kick of 51.4 eV, each less the perfect cell's energy in the same method. They show how far the methods agree on the energies behind the threshold, and aren't thresholds themselves.", "potential_energy_of_its_highest_frame": {"r²SCAN": {"eV": 40.5}, "PBEsol": {"eV": 37.34, "percent_over_r²SCAN": -7.8}, "RPBE": {"eV": 38.38, "percent_over_r²SCAN": -5.2}, "HSE06": {"eV": 41.84, "percent_over_r²SCAN": 3.3}, "with_other_settings": {"r²SCAN on four k-points": {"eV": 40.57, "percent_over_r²SCAN": 0.2}, "r²SCAN at 500 eV, with the PAW files W_sv_GW, Se_GW": {"eV": 40.56, "percent_over_r²SCAN": 0.1}}, "the_methods_agree_on_its_sign": true}, "energy_stored_in_the_relaxed_damage": {"r²SCAN": {"eV": 7.64}, "PBEsol": {"eV": 7.03, "percent_over_r²SCAN": -8.1}, "RPBE": {"eV": 7.36, "percent_over_r²SCAN": -3.8}, "HSE06": {"eV": 7.64, "percent_over_r²SCAN": 0.0}, "with_other_settings": {"r²SCAN on four k-points": {"eV": 7.65, "percent_over_r²SCAN": 0.0}, "r²SCAN at 500 eV, with the PAW files W_sv_GW, Se_GW": {"eV": 7.62, "percent_over_r²SCAN": -0.2}}, "the_methods_agree_on_its_sign": true}, "spin": "In r²SCAN, a start from parallel moments on the atoms around the damage finds no lower state with spin."}, "projectiles_from_r²SCAN's_threshold_for_any_damage": {"about": "The least energy with which each could hand a free atom of this element 49.1 eV, in one head-on collision. These aren't a real ion's thresholds: it loses energy on its way in and pushes on several atoms at once, but in a compound can hand on more by way of another element's atom.", "ions_eV": {"H": 986.0, "He": 267.0, "B": 116.0, "F": 78.5, "Ar": 55.0, "As": 49.1, "Xe": 52.3}, "electron_keV": 927.0}, "structures": {"about": "Lengths are in Å, positions are Cartesian, and atoms are counted from 0.", "primitive_cell": {"symbols": ["W", "W", "Se", "Se", "Se", "Se"], "cell": [[3.3054, 0.0, 0.0], [-1.6527, 2.8625, 0.0], [0.0, 0.0, 13.1797]], "positions": [[0.0, 1.9084, 3.2949], [1.6527, 0.9542, 9.8848], [0.0, 1.9084, 8.2177], [1.6527, 0.9542, 4.962], [1.6527, 0.9542, 1.6278], [0.0, 1.9084, 11.5519]]}, "struck_atom_of_the_primitive_cell": 2, "supercell_in_primitive_vectors": [[3, 2, -1], [2, 3, 1], [5, 0, 0]], "struck_atom_of_the_supercell": {"number": 2, "starts_at": [0.0, 1.908, 8.22]}, "supercell_after_the_kick_of_51.4_eV": {"symbols": ["W", "W", "Se", "Se", "Se", "Se", "W", "W", "Se", "Se", "Se", "Se", "W", "W", "Se", "Se", "Se", "Se", "W", "W", "Se", "Se", "Se", "Se", "W", "W", "Se", "Se", "Se", "Se", "W", "W", "Se", "Se", "Se", "Se", "W", "W", "Se", "Se", "Se", "Se", "W", "W", "Se", "Se", "Se", "Se", "W", "W", "Se", "Se", "Se", "Se", "W", "W", "Se", "Se", "Se", "Se", "W", "W", "Se", "Se", "Se", "Se", "W", "W", "Se", "Se", "Se", "Se", "W", "W", "Se", "Se", "Se", "Se", "W", "W", "Se", "Se", "Se", "Se", "W", "W", "Se", "Se", "Se", "Se", "W", "W", "Se", "Se", "Se", "Se", "W", "W", "Se", "Se", "Se", "Se", "W", "W", "Se", "Se", "Se", "Se", "W", "W", "Se", "Se", "Se", "Se", "W", "W", "Se", "Se", "Se", "Se", "W", "W", "Se", "Se", "Se", "Se", "W", "W", "Se", "Se", "Se", "Se", "W", "W", "Se", "Se", "Se", "Se", "W", "W", "Se", "Se", "Se", "Se", "W", "W", "Se", "Se", "Se", "Se"], "cell": [[6.6108, 5.7251, -13.1797], [1.6527, 8.5876, 13.1797], [16.5269, 0.0, 0.0]], "positions": [[-0.09, 1.88, 3.22], [1.79, 1.04, 9.97], [5.67, 3.29, 5.21], [1.54, 0.9, 4.89], [1.56, 0.91, 1.56], [0.04, 1.91, 11.58], [3.19, 1.85, 3.24], [4.87, 1.04, 9.99], [0.13, 1.92, 8.26], [4.75, 0.72, 4.93], [4.87, 0.9, 1.58], [3.32, 1.93, 11.74], [1.52, 4.75, 3.2], [3.33, 3.71, 9.99], [1.74, 4.69, 8.27], [2.99, 3.77, 4.92], [3.21, 3.78, 1.57], [1.7, 4.79, 11.58], [6.45, 1.74, 3.35], [8.27, 0.98, 9.93], [6.55, 1.95, 8.32], [8.19, 0.94, 4.98], [8.18, 0.97, 1.65], [6.61, 1.89, 11.62], [4.72, 4.73, 3.34], [6.61, 3.83, 10.0], [4.95, 4.71, 8.32], [7.53, 4.34, 5.81], [6.58, 3.81, 1.91], [4.94, 4.79, 11.62], [3.27, 7.61, 3.29], [4.97, 6.69, 9.93], [3.35, 7.63, 8.23], [4.9, 6.64, 4.98], [4.92, 6.62, 1.65], [3.31, 7.66, 11.56], [9.86, 1.91, 3.32], [11.59, 0.98, 9.91], [9.92, 1.97, 8.28], [11.54, 0.93, 4.94], [11.48, 0.93, 1.63], [9.95, 1.88, 11.61], [8.39, 4.85, 3.4], [9.98, 3.83, 10.02], [8.33, 4.82, 8.46], [10.11, 3.82, 4.94], [9.87, 3.8, 1.63], [8.3, 4.8, 11.67], [6.58, 7.6, 3.32], [8.3, 6.74, 10.02], [6.65, 7.62, 8.28], [8.35, 6.85, 4.94], [8.22, 6.65, 1.64], [6.6, 7.68, 11.62], [4.9, 10.48, 3.29], [6.64, 9.57, 9.91], [5.0, 10.51, 8.22], [6.57, 9.54, 4.95], [6.54, 9.49, 1.63], [4.97, 10.53, 11.55], [13.17, 1.89, 3.25], [14.92, 0.97, 9.89], [13.26, 1.94, 8.24], [14.82, 0.93, 4.91], [14.79, 0.91, 1.57], [13.27, 1.91, 11.57], [11.6, 4.77, 3.21], [13.27, 3.84, 9.92], [11.59, 4.79, 8.3], [13.22, 3.81, 4.9], [13.19, 3.77, 1.54], [11.65, 4.8, 11.63], [9.92, 7.68, 3.21], [11.6, 6.71, 9.95], [9.94, 7.66, 8.3], [11.58, 6.69, 4.88], [11.55, 6.68, 1.54], [9.97, 7.7, 11.63], [8.21, 10.48, 3.25], [9.95, 9.59, 9.93], [8.3, 10.52, 8.25], [9.9, 9.56, 4.9], [9.86, 9.55, 1.55], [8.28, 10.55, 11.57], [6.55, 13.33, 3.26], [8.29, 12.45, 9.89], [6.65, 13.39, 8.22], [8.21, 12.38, 4.92], [8.17, 12.37, 1.58], [6.63, 13.38, 11.55], [14.83, 4.75, 3.2], [16.58, 3.82, 9.92], [14.92, 4.77, 8.25], [16.42, 3.79, 4.88], [16.44, 3.78, 1.53], [14.92, 4.79, 11.57], [13.2, 7.63, 3.21], [14.91, 6.69, 9.9], [13.23, 7.65, 8.25], [14.83, 6.66, 4.88], [14.85, 6.68, 1.55], [13.28, 7.68, 11.57], [11.52, 10.47, 3.21], [13.25, 9.58, 9.9], [11.58, 10.55, 8.25], [13.18, 9.52, 4.89], [13.2, 9.54, 1.55], [11.61, 10.55, 11.58], [9.84, 13.31, 3.22], [11.59, 12.47, 9.92], [9.99, 13.47, 8.26], [11.48, 12.34, 4.89], [11.49, 12.36, 1.54], [9.93, 13.41, 11.58], [16.49, 7.62, 3.24], [18.22, 6.68, 9.89], [16.56, 7.63, 8.22], [18.1, 6.65, 4.91], [18.16, 6.69, 1.58], [16.56, 7.66, 11.54], [14.84, 10.48, 3.24], [16.54, 9.56, 9.87], [14.88, 10.54, 8.22], [16.47, 9.52, 4.92], [16.51, 9.54, 1.59], [14.91, 10.53, 11.54], [13.13, 13.27, 3.2], [14.89, 12.45, 9.89], [13.19, 13.49, 8.27], [14.8, 12.37, 4.91], [14.86, 12.39, 1.58], [13.25, 13.41, 11.59], [18.14, 10.48, 3.28], [19.85, 9.56, 9.88], [18.2, 10.52, 8.21], [19.78, 9.52, 4.95], [19.79, 9.51, 1.63], [18.2, 10.51, 11.53], [16.48, 13.35, 3.29], [18.2, 12.43, 9.87], [16.54, 13.41, 8.23], [18.12, 12.38, 4.95], [18.13, 12.4, 1.63], [16.55, 13.36, 11.55], [19.78, 13.33, 3.29], [21.51, 12.43, 9.88], [19.85, 13.4, 8.22], [21.44, 12.39, 4.95], [21.41, 12.37, 1.61], [19.86, 13.37, 11.54]]}}, "run_times": ["r²SCAN+rVV10 relaxation of the crystal's own cell in VASP (6 atoms): 767 s on 16 vCPUs (AMD EPYC).", "r²SCAN relaxation in VASP (150 atoms): 704 s on 32 vCPUs (AMD EPYC).", "a leg of a r²SCAN trajectory in VASP, 15 runs (150 atoms): 472 to 7,274 s each on 32 vCPUs (AMD EPYC, Intel Xeon).", "r²SCAN relaxation after a trajectory, in VASP (150 atoms): 1,050 s on 32 vCPUs (AMD EPYC).", "single points in VASP (r²SCAN, PBEsol, RPBE), 3 runs (150 atoms): 282 to 422 s each on 32 vCPUs (AMD EPYC, Intel Xeon).", "single point in VASP (r²SCAN), 7 runs (150 atoms): 398 to 1,369 s each on 32 vCPUs (AMD EPYC, Intel Xeon).", "single points in VASP (r²SCAN, HSE06), 3 runs (150 atoms): 3,413 to 7,342 s each on 32 vCPUs (AMD EPYC, Intel Xeon).", "r²SCAN single point in VASP, with Bader's charges by critic2 (150 atoms): 245 s on 32 vCPUs (AMD EPYC)."]}